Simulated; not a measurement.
{"material": "amorphous AlPO₄ on GaN", "family": "amorphous insulators on GaN and silicon carbide", "design": {"channel": "GaN", "host": "Al", "guest": "P", "share": 0.5, "nitrogen": 0}, "what": "one periodic stack of amorphous AlPO₄ and GaN(0001), with two interfaces", "formula": "Al20Ga120H18N120O89P20", "method": "Quenched from the melt with the learned potential PET-MAD, and partly relaxed in r²SCAN with the channel's inner planes held. The barriers use this stack's line-up, HSE06 edges for the channel, and dielectric-dependent PBE0 edges for the vibrating glass. The channel is two mirrored halves, whose backs are capped with hydrogen and face each other across a gap.", "check_against_measurements": {"summary": "Barriers for holes were compared with 18 photoemission values from three groups, mostly of simple oxides on GaN. A change of insulator within one group's values was 0.63 eV off, against 1.03 eV for predicting no change, but among the metal oxides alone it was hardly better than predicting no change. Barriers for electrons failed the same check (1.6 eV off, no better than no change), and oxynitrides, the interface's own dipole and the other properties are unchecked.", "properties": {"barrier for holes": {"bar": "missed, with an error in a change of 0.63 eV, where 0.5 was allowed and predicting no change gives 1.03", "least_change_taken_as_resolved": "0.65 eV"}}, "failed": {"barrier for electrons": "an error in a change of 1.63 eV, against a bar of 0.50 and 1.60 for predicting no change"}}, "known_limit": "Against 12 measured cases on GaN and SiC, ten of this method's conduction edges were within about 0.8 eV, as often high as low. MgO's was about 3 eV too low, and that of an oxide of Al and Ti 1.5 eV too high. So a change in the barrier for electrons between insulators was no better than predicting none.", "caveats": ["By our own rule, a cell is partly crystallised if its cations' strongest Bragg peak is over half a perfect crystal's. Glassy ones have 0.15 to 0.4 of it, and some lie between.", "The hybrid's gaps of these glasses can miss those of real films by about 2 eV either way. Silica's is 9.9 eV against a measured 8.9 (Afanas'ev and Stesmans, 2000), and MgO's barriers on GaN are 2.3 eV for holes and 0.1 for electrons, against a measured 1.2 and 2.8 (Supardan and colleagues, 2019)."], "against_photoemission": "This very pair wasn't compared. In the check's Al₂O₃ on GaN, the insulator's conduction edge over the channel's valence edge is 0.13 eV above the median of 3 series of measurements (whose values span 0.8 eV), and the barrier for holes is within 0.1 eV of the median of 2 series of measurements (whose values span 0.8 eV). In the check's Al₀.₆₄Ti₀.₃₆O₁.₆₈ on GaN, the insulator's conduction edge over the channel's valence edge is 1.55 eV above one group's measured value, and the barrier for holes is 0.66 eV above one group's measured value. This design may miss by another amount.", "quench_ps": 13.8, "partly_crystallised": false, "strongest_bragg_peak_of_the_cations": 0.314, "barriers_ev": {"electrons": 4.069, "holes": 1.842}, "r2scan_gap_at_one_k_point_ev": 1.593, "largest_force_left_ev_angstrom": 0.111, "structure_from_learned_potential": {"lattice_angstrom": [[9.567, 5.524, 0.0], [-9.567, 5.524, 0.0], [0.0, 0.0, 47.775]], "sites_fractional": [["Ga", 0.0027, 0.4955, 0.586], ["Ga", 0.1622, 0.8308, 0.5858], ["Ga", 0.9919, 0.0015, 0.5899], ["Ga", 0.1643, 0.3302, 0.5877], ["Ga", 0.3275, 0.6632, 0.5856], ["Ga", 0.3212, 0.1596, 0.5888], ["Ga", 0.4929, 0.4934, 0.5845], ["Ga", 0.6626, 0.8276, 0.5856], ["Ga", 0.4972, 0.9939, 0.5878], ["Ga", 0.6602, 0.3331, 0.5853], ["Ga", 0.8329, 0.6587, 0.5865], ["Ga", 0.8319, 0.1676, 0.5877], ["N", 0.1668, 0.6689, 0.5723], ["N", 0.332, 0.9989, 0.5751], ["N", 0.1607, 0.1613, 0.5737], ["N", 0.3274, 0.4967, 0.5726], ["N", 0.4969, 0.83, 0.5731], ["N", 0.4884, 0.3242, 0.5736], ["N", 0.6665, 0.6593, 0.5736], ["N", 0.8248, 0.9972, 0.574], ["N", 0.6618, 0.1649, 0.5752], ["N", 0.8323, 0.4943, 0.573], ["N", 0.9934, 0.8324, 0.575], ["N", 0.9991, 0.3286, 0.573], ["Ga", 0.167, 0.6671, 0.5322], ["Ga", 0.3336, 0.0006, 0.5334], ["Ga", 0.1659, 0.166, 0.5334], ["Ga", 0.3314, 0.4991, 0.5324], ["Ga", 0.4996, 0.8331, 0.5326], ["Ga", 0.4975, 0.3313, 0.5326], ["Ga", 0.6672, 0.6659, 0.5326], ["Ga", 0.8331, 0.0002, 0.5333], ["Ga", 0.6665, 0.166, 0.5334], ["Ga", 0.8338, 0.4996, 0.5324], ["Ga", 0.9989, 0.8341, 0.5334], ["Ga", 0.0004, 0.3326, 0.5328], ["N", 0.0, 0.5, 0.5195], ["N", 0.1667, 0.8333, 0.5195], ["N", 0.0, 0.0, 0.5195], ["N", 0.1667, 0.3333, 0.5195], ["N", 0.3333, 0.6667, 0.5195], ["N", 0.3333, 0.1667, 0.5195], ["N", 0.5, 0.5, 0.5195], ["N", 0.6667, 0.8333, 0.5195], ["N", 0.5, 0.0, 0.5195], ["N", 0.6667, 0.3333, 0.5195], ["N", 0.8333, 0.6667, 0.5195], ["N", 0.8333, 0.1667, 0.5195], ["Ga", 0.0, 0.5, 0.4786], ["Ga", 0.1667, 0.8333, 0.4786], ["Ga", 0.0, 0.0, 0.4786], ["Ga", 0.1667, 0.3333, 0.4786], ["Ga", 0.3333, 0.6667, 0.4786], ["Ga", 0.3333, 0.1667, 0.4786], ["Ga", 0.5, 0.5, 0.4786], ["Ga", 0.6667, 0.8333, 0.4786], ["Ga", 0.5, 0.0, 0.4786], ["Ga", 0.6667, 0.3333, 0.4786], ["Ga", 0.8333, 0.6667, 0.4786], ["Ga", 0.8333, 0.1667, 0.4786], ["N", 0.1667, 0.6667, 0.4652], ["N", 0.3333, 1.0, 0.4652], ["N", 0.1667, 0.1667, 0.4652], ["N", 0.3333, 0.5, 0.4652], ["N", 0.5, 0.8333, 0.4652], ["N", 0.5, 0.3333, 0.4652], ["N", 0.6667, 0.6667, 0.4652], ["N", 0.8333, 1.0, 0.4652], ["N", 0.6667, 0.1667, 0.4652], ["N", 0.8333, 0.5, 0.4652], ["N", 0.0, 0.8333, 0.4652], ["N", 1.0, 0.3333, 0.4652], ["Ga", 0.1667, 0.6667, 0.4242], ["Ga", 0.3333, 1.0, 0.4242], ["Ga", 0.1667, 0.1667, 0.4242], ["Ga", 0.3333, 0.5, 0.4242], ["Ga", 0.5, 0.8333, 0.4242], ["Ga", 0.5, 0.3333, 0.4242], ["Ga", 0.6667, 0.6667, 0.4242], ["Ga", 0.8333, 1.0, 0.4242], ["Ga", 0.6667, 0.1667, 0.4242], ["Ga", 0.8333, 0.5, 0.4242], ["Ga", 0.0, 0.8333, 0.4242], ["Ga", 1.0, 0.3333, 0.4242], ["N", 0.0, 0.5, 0.4108], ["N", 0.1667, 0.8333, 0.4108], ["N", 0.0, 0.0, 0.4108], ["N", 0.1667, 0.3333, 0.4108], ["N", 0.3333, 0.6667, 0.4108], ["N", 0.3333, 0.1667, 0.4108], ["N", 0.5, 0.5, 0.4108], ["N", 0.6667, 0.8333, 0.4108], ["N", 0.5, 0.0, 0.4108], ["N", 0.6667, 0.3333, 0.4108], ["N", 0.8333, 0.6667, 0.4108], ["N", 0.8333, 0.1667, 0.4108], ["Ga", 0.0, 0.5, 0.3698], ["Ga", 0.1667, 0.8333, 0.3698], ["Ga", 0.0, 0.0, 0.3698], ["Ga", 0.1667, 0.3333, 0.3698], ["Ga", 0.3333, 0.6667, 0.3698], ["Ga", 0.3333, 0.1667, 0.3698], ["Ga", 0.5, 0.5, 0.3698], ["Ga", 0.6667, 0.8333, 0.3698], ["Ga", 0.5, 0.0, 0.3698], ["Ga", 0.6667, 0.3333, 0.3698], ["Ga", 0.8333, 0.6667, 0.3698], ["Ga", 0.8333, 0.1667, 0.3698], ["N", 0.1667, 0.6667, 0.3564], ["N", 0.3333, 1.0, 0.3564], ["N", 0.1667, 0.1667, 0.3564], ["N", 0.3333, 0.5, 0.3564], ["N", 0.5, 0.8333, 0.3564], ["N", 0.5, 0.3333, 0.3564], ["N", 0.6667, 0.6667, 0.3564], ["N", 0.8333, 1.0, 0.3564], ["N", 0.6667, 0.1667, 0.3564], ["N", 0.8333, 0.5, 0.3564], ["N", 0.0, 0.8333, 0.3564], ["N", 1.0, 0.3333, 0.3564], ["H", 0.3333, 1.0, 0.3351], ["H", 0.1667, 0.1667, 0.3351], ["H", 0.3333, 0.5, 0.3351], ["H", 0.5, 0.8333, 0.3351], ["H", 0.6667, 0.6667, 0.3351], ["H", 0.6667, 0.1667, 0.3351], ["H", 0.8333, 0.5, 0.3351], ["H", 0.0, 0.8333, 0.3351], ["H", 1.0, 0.3333, 0.3351], ["Ga", 0.0057, 0.5019, 0.9989], ["Ga", 0.1477, 0.8228, 0.9995], ["Ga", 0.0048, 0.005, 0.0032], ["Ga", 0.1716, 0.3352, 0.0003], ["Ga", 0.3396, 0.6739, 0.9968], ["Ga", 0.3418, 0.1696, 0.0003], ["Ga", 0.5121, 0.5049, 0.0012], ["Ga", 0.6704, 0.8307, 1.0], ["Ga", 0.5015, 0.9996, 0.9986], ["Ga", 0.673, 0.3383, 0.0031], ["Ga", 0.8499, 0.6773, 0.0005], ["Ga", 0.8363, 0.1686, 0.0001], ["N", 0.1696, 0.669, 0.0124], ["N", 0.3276, 0.9923, 0.0111], ["N", 0.1763, 0.1716, 0.0138], ["N", 0.3394, 0.5042, 0.0114], ["N", 0.5068, 0.8379, 0.0128], ["N", 0.5042, 0.3357, 0.0149], ["N", 0.6788, 0.671, 0.0147], ["N", 0.8342, 0.0021, 0.0133], ["N", 0.6702, 0.1662, 0.0138], ["N", 0.8416, 0.5053, 0.0132], ["N", 0.0034, 0.844, 0.017], ["N", 0.0033, 0.334, 0.0132], ["Ga", 0.1676, 0.6672, 0.0536], ["Ga", 0.3321, 0.9982, 0.0533], ["Ga", 0.1686, 0.1676, 0.0547], ["Ga", 0.3343, 0.5013, 0.0534], ["Ga", 0.5008, 0.834, 0.0536], ["Ga", 0.5001, 0.3337, 0.0551], ["Ga", 0.6689, 0.6678, 0.0548], ["Ga", 0.8325, 0.9998, 0.0544], ["Ga", 0.667, 0.1655, 0.0545], ["Ga", 0.8352, 0.5014, 0.0543], ["Ga", 0.0006, 0.8343, 0.0562], ["Ga", 0.0002, 0.3335, 0.0542], ["N", 0.0, 0.5, 0.0678], ["N", 0.1667, 0.8333, 0.0678], ["N", 0.0, 0.0, 0.0678], ["N", 0.1667, 0.3333, 0.0678], ["N", 0.3333, 0.6667, 0.0678], ["N", 0.3333, 0.1667, 0.0678], ["N", 0.5, 0.5, 0.0678], ["N", 0.6667, 0.8333, 0.0678], ["N", 0.5, 0.0, 0.0678], ["N", 0.6667, 0.3333, 0.0678], ["N", 0.8333, 0.6667, 0.0678], ["N", 0.8333, 0.1667, 0.0678], ["Ga", 0.0, 0.5, 0.1087], ["Ga", 0.1667, 0.8333, 0.1087], ["Ga", 0.0, 0.0, 0.1087], ["Ga", 0.1667, 0.3333, 0.1087], ["Ga", 0.3333, 0.6667, 0.1087], ["Ga", 0.3333, 0.1667, 0.1087], ["Ga", 0.5, 0.5, 0.1087], ["Ga", 0.6667, 0.8333, 0.1087], ["Ga", 0.5, 0.0, 0.1087], ["Ga", 0.6667, 0.3333, 0.1087], ["Ga", 0.8333, 0.6667, 0.1087], ["Ga", 0.8333, 0.1667, 0.1087], ["N", 0.1667, 0.6667, 0.1221], ["N", 0.3333, 1.0, 0.1221], ["N", 0.1667, 0.1667, 0.1221], ["N", 0.3333, 0.5, 0.1221], ["N", 0.5, 0.8333, 0.1221], ["N", 0.5, 0.3333, 0.1221], ["N", 0.6667, 0.6667, 0.1221], ["N", 0.8333, 1.0, 0.1221], ["N", 0.6667, 0.1667, 0.1221], ["N", 0.8333, 0.5, 0.1221], ["N", 0.0, 0.8333, 0.1221], ["N", 1.0, 0.3333, 0.1221], ["Ga", 0.1667, 0.6667, 0.1631], ["Ga", 0.3333, 1.0, 0.1631], ["Ga", 0.1667, 0.1667, 0.1631], ["Ga", 0.3333, 0.5, 0.1631], ["Ga", 0.5, 0.8333, 0.1631], ["Ga", 0.5, 0.3333, 0.1631], ["Ga", 0.6667, 0.6667, 0.1631], ["Ga", 0.8333, 1.0, 0.1631], ["Ga", 0.6667, 0.1667, 0.1631], ["Ga", 0.8333, 0.5, 0.1631], ["Ga", 0.0, 0.8333, 0.1631], ["Ga", 1.0, 0.3333, 0.1631], ["N", 0.0, 0.5, 0.1765], ["N", 0.1667, 0.8333, 0.1765], ["N", 0.0, 0.0, 0.1765], ["N", 0.1667, 0.3333, 0.1765], ["N", 0.3333, 0.6667, 0.1765], ["N", 0.3333, 0.1667, 0.1765], ["N", 0.5, 0.5, 0.1765], ["N", 0.6667, 0.8333, 0.1765], ["N", 0.5, 0.0, 0.1765], ["N", 0.6667, 0.3333, 0.1765], ["N", 0.8333, 0.6667, 0.1765], ["N", 0.8333, 0.1667, 0.1765], ["Ga", 0.0, 0.5, 0.2174], ["Ga", 0.1667, 0.8333, 0.2174], ["Ga", 0.0, 0.0, 0.2174], ["Ga", 0.1667, 0.3333, 0.2174], ["Ga", 0.3333, 0.6667, 0.2174], ["Ga", 0.3333, 0.1667, 0.2174], ["Ga", 0.5, 0.5, 0.2174], ["Ga", 0.6667, 0.8333, 0.2174], ["Ga", 0.5, 0.0, 0.2174], ["Ga", 0.6667, 0.3333, 0.2174], ["Ga", 0.8333, 0.6667, 0.2174], ["Ga", 0.8333, 0.1667, 0.2174], ["N", 0.1667, 0.6667, 0.2308], ["N", 0.3333, 1.0, 0.2308], ["N", 0.1667, 0.1667, 0.2308], ["N", 0.3333, 0.5, 0.2308], ["N", 0.5, 0.8333, 0.2308], ["N", 0.5, 0.3333, 0.2308], ["N", 0.6667, 0.6667, 0.2308], ["N", 0.8333, 1.0, 0.2308], ["N", 0.6667, 0.1667, 0.2308], ["N", 0.8333, 0.5, 0.2308], ["N", 0.0, 0.8333, 0.2308], ["N", 1.0, 0.3333, 0.2308], ["H", 0.3333, 1.0, 0.2522], ["H", 0.1667, 0.1667, 0.2522], ["H", 0.3333, 0.5, 0.2522], ["H", 0.5, 0.8333, 0.2522], ["H", 0.6667, 0.6667, 0.2522], ["H", 0.6667, 0.1667, 0.2522], ["H", 0.8333, 0.5, 0.2522], ["H", 0.0, 0.8333, 0.2522], ["H", 1.0, 0.3333, 0.2522], ["P", 0.3737, 0.6779, 0.7577], ["O", 0.491, 0.6488, 0.7651], ["Al", 0.9452, 0.7303, 0.9336], ["O", 0.3241, 0.8063, 0.8428], ["O", 0.9717, 0.0115, 0.708], ["P", 0.4846, 0.6463, 0.6329], ["O", 0.5496, 0.4361, 0.714], ["P", 0.5506, 0.619, 0.8329], ["O", 0.9106, 0.0174, 0.8247], ["O", 0.6819, 0.7955, 0.9624], ["O", 0.4371, 0.789, 0.8996], ["P", 0.9727, 0.8922, 0.6933], ["O", 0.6118, 0.1093, 0.7353], ["O", 0.9949, 0.1449, 0.9199], ["O", 0.4217, 0.5055, 0.8495], ["Al", 0.7695, 0.6336, 0.822], ["O", 0.2584, 0.252, 0.8406], ["O", 0.5076, 0.8806, 0.6755], ["O", 0.6254, 0.769, 0.623], ["O", 0.7803, 0.0756, 0.7844], ["O", 0.8265, 0.5203, 0.8261], ["O", 0.5948, 0.7039, 0.71], ["P", 0.9599, 0.949, 0.8033], ["O", 0.3219, 0.7178, 0.7832], ["P", 0.6587, 0.1191, 0.8709], ["O", 0.765, 0.6744, 0.9307], ["O", 0.8364, 0.8072, 0.6761], ["O", 0.5904, 0.5545, 0.8084], ["P", 0.3989, 0.295, 0.7082], ["O", 0.0762, 0.3713, 0.7113], ["Al", 0.9919, 0.1723, 0.6442], ["P", 0.3443, 0.3532, 0.8647], ["P", 0.5351, 0.1965, 0.9526], ["O", 0.8081, 0.4045, 0.6581], ["O", 0.2843, 0.1351, 0.6286], ["O", 0.3596, 0.6602, 0.6244], ["P", 0.0449, 0.5121, 0.9298], ["O", 0.726, 0.1046, 0.8979], ["O", 0.1657, 0.3089, 0.6258], ["P", 0.4925, 0.11, 0.8024], ["O", 0.5145, 0.7282, 0.8233], ["O", 0.1112, 0.9907, 0.8073], ["O", 0.6835, 0.0423, 0.8471], ["O", 0.217, 0.8411, 0.8926], ["Al", 0.0378, 0.6512, 0.6395], ["P", 0.8454, 0.0407, 0.7601], ["O", 0.6357, 0.3438, 0.7513], ["O", 0.514, 0.6267, 0.9262], ["O", 0.8548, 0.2002, 0.6255], ["O", 0.1188, 0.2076, 0.6724], ["O", 0.3654, 0.7162, 0.961], ["O", 0.8542, 0.6115, 0.627], ["O", 0.9865, 0.7362, 0.9702], ["O", 0.8886, 0.1805, 0.6755], ["O", 0.0878, 0.5947, 0.7262], ["Al", 0.0052, 0.1884, 0.7032], ["O", 0.5007, 0.6455, 0.6649], ["O", 0.5845, 0.53, 0.9655], ["O", 0.4952, 0.0527, 0.8765], ["O", 0.6116, 0.1342, 0.6638], ["P", 0.1639, 0.9437, 0.8936], ["O", 0.6701, 0.3184, 0.965], ["O", 0.3543, 0.9776, 0.6651], ["Al", 0.6657, 0.6741, 0.6792], ["O", 0.9114, 0.1527, 0.7383], ["P", 0.1684, 0.5209, 0.7182], ["P", 0.0162, 0.152, 0.9514], ["O", 0.5561, 0.2237, 0.9214], ["O", 0.3783, 0.0967, 0.8215], ["O", 0.0345, 0.8818, 0.9124], ["Al", 0.6436, 0.7192, 0.7455], ["O", 0.285, 0.2918, 0.7242], ["O", 0.4008, 0.1938, 0.9629], ["O", 0.1907, 0.5558, 0.9198], ["O", 0.6302, 0.2401, 0.8076], ["O", 0.2507, 0.5323, 0.7466], ["O", 0.4963, 0.9605, 0.626], ["O", 0.0362, 0.6596, 0.6742], ["O", 0.6875, 0.6824, 0.8499], ["O", 0.4436, 0.1284, 0.7707], ["O", 0.1447, 0.8233, 0.6248], ["O", 0.7072, 0.6007, 0.7502], ["O", 0.1354, 0.9746, 0.8636], ["Al", 0.823, 0.1147, 0.8207], ["O", 0.8049, 0.5045, 0.7152], ["Al", 0.9827, 0.6413, 0.7074], ["O", 0.3937, 0.2908, 0.6764], ["O", 0.672, 0.5308, 0.6642], ["Al", 0.7816, 0.3507, 0.8302], ["Al", 0.2224, 0.0818, 0.8348], ["O", 0.9723, 0.0234, 0.6264], ["P", 0.4925, 0.9871, 0.6577], ["O", 0.7051, 0.2712, 0.8642], ["Al", 0.3757, 0.6715, 0.9264], ["Al", 0.8663, 0.1979, 0.9196], ["P", 0.6816, 0.4761, 0.7329], ["Al", 0.2603, 0.2595, 0.6502], ["O", 0.2675, 0.3616, 0.8888], ["O", 0.5014, 0.9784, 0.8007], ["O", 0.9389, 0.3728, 0.9159], ["O", 0.2786, 0.5962, 0.6954], ["P", 0.7388, 0.4772, 0.6437], ["O", 0.0322, 0.4864, 0.9618], ["O", 0.9775, 0.7937, 0.7156], ["O", 0.4385, 0.1806, 0.7193], ["O", 0.867, 0.791, 0.8021], ["O", 0.0485, 0.5231, 0.622], ["O", 0.6343, 0.3766, 0.6222], ["P", 0.6338, 0.6575, 0.9455], ["Al", 0.4119, 0.8042, 0.8147], ["Al", 0.2139, 0.9707, 0.6474], ["O", 0.1428, 0.2856, 0.962], ["O", 0.2812, 0.0835, 0.9052], ["Al", 0.7894, 0.234, 0.6571], ["O", 0.5259, 0.0561, 0.9608], ["O", 0.8938, 0.289, 0.8246], ["P", 0.5363, 0.1788, 0.7437], ["O", 0.8753, 0.1599, 0.9595], ["O", 0.4207, 0.7817, 0.7334], ["O", 0.0077, 0.0214, 0.964], ["O", 0.4612, 0.3151, 0.8712], ["O", 0.0968, 0.9446, 0.6734], ["Al", 0.4537, 0.7369, 0.6983], ["O", 0.7418, 0.8962, 0.7488], ["Al", 0.4512, 0.1828, 0.8923], ["O", 0.9642, 0.0141, 0.7734], ["O", 0.4682, 0.505, 0.6232], ["O", 0.996, 0.6139, 0.9214], ["Al", 0.3623, 0.8466, 0.877]]}, "structure_after_r2scan": {"lattice_angstrom": [[9.567, 5.524, 0.0], [-9.567, 5.524, 0.0], [0.0, 0.0, 47.775]], "sites_fractional": [["Ga", 0.0033, 0.4955, 0.5865], ["Ga", 0.1631, 0.8307, 0.5863], ["Ga", 0.9925, 0.0023, 0.5902], ["Ga", 0.165, 0.3298, 0.5882], ["Ga", 0.3285, 0.6632, 0.5861], ["Ga", 0.322, 0.1597, 0.5892], ["Ga", 0.4943, 0.4947, 0.5849], ["Ga", 0.6633, 0.8283, 0.586], ["Ga", 0.4977, 0.9942, 0.5882], ["Ga", 0.6609, 0.3341, 0.5858], ["Ga", 0.8337, 0.6593, 0.587], ["Ga", 0.8323, 0.1685, 0.5881], ["N", 0.1678, 0.6689, 0.5726], ["N", 0.3324, 0.9989, 0.5753], ["N", 0.1619, 0.1615, 0.5738], ["N", 0.3282, 0.4967, 0.5729], ["N", 0.4974, 0.8305, 0.5733], ["N", 0.489, 0.3253, 0.5739], ["N", 0.6677, 0.6603, 0.5738], ["N", 0.8252, 0.998, 0.5742], ["N", 0.6619, 0.1656, 0.5754], ["N", 0.833, 0.495, 0.5732], ["N", 0.9944, 0.8327, 0.5752], ["N", 0.0001, 0.329, 0.5732], ["Ga", 0.1672, 0.6671, 0.5325], ["Ga", 0.3337, 0.0006, 0.5337], ["Ga", 0.166, 0.1661, 0.5335], ["Ga", 0.3313, 0.499, 0.5326], ["Ga", 0.4996, 0.8331, 0.5328], ["Ga", 0.4974, 0.3313, 0.5329], ["Ga", 0.6674, 0.666, 0.5327], ["Ga", 0.8331, 0.0003, 0.5335], ["Ga", 0.6665, 0.1661, 0.5336], ["Ga", 0.8339, 0.4997, 0.5326], ["Ga", 0.9988, 0.8342, 0.5337], ["Ga", 0.0006, 0.3326, 0.533], ["N", 0.0, 0.5, 0.5195], ["N", 0.1667, 0.8333, 0.5195], ["N", 0.0, 0.0, 0.5195], ["N", 0.1667, 0.3333, 0.5195], ["N", 0.3333, 0.6667, 0.5195], ["N", 0.3333, 0.1667, 0.5195], ["N", 0.5, 0.5, 0.5195], ["N", 0.6667, 0.8333, 0.5195], ["N", 0.5, 0.0, 0.5195], ["N", 0.6667, 0.3333, 0.5195], ["N", 0.8333, 0.6667, 0.5195], ["N", 0.8333, 0.1667, 0.5195], ["Ga", 0.0, 0.5, 0.4786], ["Ga", 0.1667, 0.8333, 0.4786], ["Ga", 0.0, 0.0, 0.4786], ["Ga", 0.1667, 0.3333, 0.4786], ["Ga", 0.3333, 0.6667, 0.4786], ["Ga", 0.3333, 0.1667, 0.4786], ["Ga", 0.5, 0.5, 0.4786], ["Ga", 0.6667, 0.8333, 0.4786], ["Ga", 0.5, 0.0, 0.4786], ["Ga", 0.6667, 0.3333, 0.4786], ["Ga", 0.8333, 0.6667, 0.4786], ["Ga", 0.8333, 0.1667, 0.4786], ["N", 0.1667, 0.6667, 0.4652], ["N", 0.3333, 1.0, 0.4652], ["N", 0.1667, 0.1667, 0.4652], ["N", 0.3333, 0.5, 0.4652], ["N", 0.5, 0.8333, 0.4652], ["N", 0.5, 0.3333, 0.4652], ["N", 0.6667, 0.6667, 0.4652], ["N", 0.8333, 1.0, 0.4652], ["N", 0.6667, 0.1667, 0.4652], ["N", 0.8333, 0.5, 0.4652], ["N", 0.0, 0.8333, 0.4652], ["N", 1.0, 0.3333, 0.4652], ["Ga", 0.1667, 0.6667, 0.4242], ["Ga", 0.3333, 1.0, 0.4242], ["Ga", 0.1667, 0.1667, 0.4242], ["Ga", 0.3333, 0.5, 0.4242], ["Ga", 0.5, 0.8333, 0.4242], ["Ga", 0.5, 0.3333, 0.4242], ["Ga", 0.6667, 0.6667, 0.4242], ["Ga", 0.8333, 1.0, 0.4242], ["Ga", 0.6667, 0.1667, 0.4242], ["Ga", 0.8333, 0.5, 0.4242], ["Ga", 0.0, 0.8333, 0.4242], ["Ga", 1.0, 0.3333, 0.4242], ["N", 0.0, 0.5, 0.4108], ["N", 0.1667, 0.8333, 0.4108], ["N", 0.0, 0.0, 0.4108], ["N", 0.1667, 0.3333, 0.4108], ["N", 0.3333, 0.6667, 0.4108], ["N", 0.3333, 0.1667, 0.4108], ["N", 0.5, 0.5, 0.4108], ["N", 0.6667, 0.8333, 0.4108], ["N", 0.5, 0.0, 0.4108], ["N", 0.6667, 0.3333, 0.4108], ["N", 0.8333, 0.6667, 0.4108], ["N", 0.8333, 0.1667, 0.4108], ["Ga", 0.0, 0.5, 0.3698], ["Ga", 0.1667, 0.8333, 0.3698], ["Ga", 0.0, 0.0, 0.3698], ["Ga", 0.1667, 0.3333, 0.3698], ["Ga", 0.3333, 0.6667, 0.3698], ["Ga", 0.3333, 0.1667, 0.3698], ["Ga", 0.5, 0.5, 0.3698], ["Ga", 0.6667, 0.8333, 0.3698], ["Ga", 0.5, 0.0, 0.3698], ["Ga", 0.6667, 0.3333, 0.3698], ["Ga", 0.8333, 0.6667, 0.3698], ["Ga", 0.8333, 0.1667, 0.3698], ["N", 0.1667, 0.6667, 0.3564], ["N", 0.3333, 1.0, 0.3564], ["N", 0.1667, 0.1667, 0.3564], ["N", 0.3333, 0.5, 0.3564], ["N", 0.5, 0.8333, 0.3564], ["N", 0.5, 0.3333, 0.3564], ["N", 0.6667, 0.6667, 0.3564], ["N", 0.8333, 1.0, 0.3564], ["N", 0.6667, 0.1667, 0.3564], ["N", 0.8333, 0.5, 0.3564], ["N", 0.0, 0.8333, 0.3564], ["N", 1.0, 0.3333, 0.3564], ["H", 0.3333, 1.0, 0.3351], ["H", 0.1667, 0.1667, 0.3351], ["H", 0.3333, 0.5, 0.3351], ["H", 0.5, 0.8333, 0.3351], ["H", 0.6667, 0.6667, 0.3351], ["H", 0.6667, 0.1667, 0.3351], ["H", 0.8333, 0.5, 0.3351], ["H", 0.0, 0.8333, 0.3351], ["H", 1.0, 0.3333, 0.3351], ["Ga", 0.0043, 0.5024, 0.9988], ["Ga", 0.1472, 0.8237, 0.9991], ["Ga", 0.0034, 0.0048, 0.0027], ["Ga", 0.17, 0.3349, 0.0], ["Ga", 0.3373, 0.6737, 0.9968], ["Ga", 0.3407, 0.17, 0.0001], ["Ga", 0.5113, 0.5057, 0.001], ["Ga", 0.6689, 0.8308, 0.9999], ["Ga", 0.5, 0.0003, 0.9983], ["Ga", 0.6716, 0.3385, 0.0028], ["Ga", 0.8488, 0.6776, 0.0002], ["Ga", 0.8351, 0.1689, 0.9999], ["N", 0.1678, 0.6693, 0.0124], ["N", 0.3269, 0.9932, 0.0112], ["N", 0.1748, 0.1712, 0.0137], ["N", 0.3382, 0.5038, 0.0113], ["N", 0.5053, 0.8384, 0.0126], ["N", 0.5034, 0.3365, 0.0148], ["N", 0.6781, 0.6715, 0.0147], ["N", 0.8333, 0.0024, 0.0131], ["N", 0.6692, 0.1667, 0.0136], ["N", 0.8402, 0.5055, 0.013], ["N", 0.0025, 0.8442, 0.0168], ["N", 0.0022, 0.3345, 0.0131], ["Ga", 0.1674, 0.6673, 0.0535], ["Ga", 0.3319, 0.9981, 0.0532], ["Ga", 0.1686, 0.1676, 0.0544], ["Ga", 0.3341, 0.5012, 0.0533], ["Ga", 0.5008, 0.8342, 0.0534], ["Ga", 0.5, 0.3339, 0.0549], ["Ga", 0.6689, 0.6678, 0.0547], ["Ga", 0.8324, 0.9998, 0.0542], ["Ga", 0.667, 0.1655, 0.0543], ["Ga", 0.8351, 0.5015, 0.0542], ["Ga", 0.0005, 0.8344, 0.056], ["Ga", 0.0, 0.3335, 0.054], ["N", 0.0, 0.5, 0.0678], ["N", 0.1667, 0.8333, 0.0678], ["N", 0.0, 0.0, 0.0678], ["N", 0.1667, 0.3333, 0.0678], ["N", 0.3333, 0.6667, 0.0678], ["N", 0.3333, 0.1667, 0.0678], ["N", 0.5, 0.5, 0.0678], ["N", 0.6667, 0.8333, 0.0678], ["N", 0.5, 0.0, 0.0678], ["N", 0.6667, 0.3333, 0.0678], ["N", 0.8333, 0.6667, 0.0678], ["N", 0.8333, 0.1667, 0.0678], ["Ga", 0.0, 0.5, 0.1087], ["Ga", 0.1667, 0.8333, 0.1087], ["Ga", 0.0, 0.0, 0.1087], ["Ga", 0.1667, 0.3333, 0.1087], ["Ga", 0.3333, 0.6667, 0.1087], ["Ga", 0.3333, 0.1667, 0.1087], ["Ga", 0.5, 0.5, 0.1087], ["Ga", 0.6667, 0.8333, 0.1087], ["Ga", 0.5, 0.0, 0.1087], ["Ga", 0.6667, 0.3333, 0.1087], ["Ga", 0.8333, 0.6667, 0.1087], ["Ga", 0.8333, 0.1667, 0.1087], ["N", 0.1667, 0.6667, 0.1221], ["N", 0.3333, 1.0, 0.1221], ["N", 0.1667, 0.1667, 0.1221], ["N", 0.3333, 0.5, 0.1221], ["N", 0.5, 0.8333, 0.1221], ["N", 0.5, 0.3333, 0.1221], ["N", 0.6667, 0.6667, 0.1221], ["N", 0.8333, 1.0, 0.1221], ["N", 0.6667, 0.1667, 0.1221], ["N", 0.8333, 0.5, 0.1221], ["N", 0.0, 0.8333, 0.1221], ["N", 1.0, 0.3333, 0.1221], ["Ga", 0.1667, 0.6667, 0.1631], ["Ga", 0.3333, 1.0, 0.1631], ["Ga", 0.1667, 0.1667, 0.1631], ["Ga", 0.3333, 0.5, 0.1631], ["Ga", 0.5, 0.8333, 0.1631], ["Ga", 0.5, 0.3333, 0.1631], ["Ga", 0.6667, 0.6667, 0.1631], ["Ga", 0.8333, 1.0, 0.1631], ["Ga", 0.6667, 0.1667, 0.1631], ["Ga", 0.8333, 0.5, 0.1631], ["Ga", 0.0, 0.8333, 0.1631], ["Ga", 1.0, 0.3333, 0.1631], ["N", 0.0, 0.5, 0.1765], ["N", 0.1667, 0.8333, 0.1765], ["N", 0.0, 0.0, 0.1765], ["N", 0.1667, 0.3333, 0.1765], ["N", 0.3333, 0.6667, 0.1765], ["N", 0.3333, 0.1667, 0.1765], ["N", 0.5, 0.5, 0.1765], ["N", 0.6667, 0.8333, 0.1765], ["N", 0.5, 0.0, 0.1765], ["N", 0.6667, 0.3333, 0.1765], ["N", 0.8333, 0.6667, 0.1765], ["N", 0.8333, 0.1667, 0.1765], ["Ga", 0.0, 0.5, 0.2174], ["Ga", 0.1667, 0.8333, 0.2174], ["Ga", 0.0, 0.0, 0.2174], ["Ga", 0.1667, 0.3333, 0.2174], ["Ga", 0.3333, 0.6667, 0.2174], ["Ga", 0.3333, 0.1667, 0.2174], ["Ga", 0.5, 0.5, 0.2174], ["Ga", 0.6667, 0.8333, 0.2174], ["Ga", 0.5, 0.0, 0.2174], ["Ga", 0.6667, 0.3333, 0.2174], ["Ga", 0.8333, 0.6667, 0.2174], ["Ga", 0.8333, 0.1667, 0.2174], ["N", 0.1667, 0.6667, 0.2308], ["N", 0.3333, 1.0, 0.2308], ["N", 0.1667, 0.1667, 0.2308], ["N", 0.3333, 0.5, 0.2308], ["N", 0.5, 0.8333, 0.2308], ["N", 0.5, 0.3333, 0.2308], ["N", 0.6667, 0.6667, 0.2308], ["N", 0.8333, 1.0, 0.2308], ["N", 0.6667, 0.1667, 0.2308], ["N", 0.8333, 0.5, 0.2308], ["N", 0.0, 0.8333, 0.2308], ["N", 1.0, 0.3333, 0.2308], ["H", 0.3333, 1.0, 0.2522], ["H", 0.1667, 0.1667, 0.2522], ["H", 0.3333, 0.5, 0.2522], ["H", 0.5, 0.8333, 0.2522], ["H", 0.6667, 0.6667, 0.2522], ["H", 0.6667, 0.1667, 0.2522], ["H", 0.8333, 0.5, 0.2522], ["H", 0.0, 0.8333, 0.2522], ["H", 1.0, 0.3333, 0.2522], ["P", 0.3743, 0.6797, 0.758], ["O", 0.4919, 0.6514, 0.7655], ["Al", 0.9425, 0.7324, 0.9332], ["O", 0.3216, 0.8075, 0.843], ["O", 0.9733, 0.0128, 0.7085], ["P", 0.4866, 0.6482, 0.6334], ["O", 0.5521, 0.4407, 0.7143], ["P", 0.5494, 0.6211, 0.8328], ["O", 0.9086, 0.0198, 0.8249], ["O", 0.679, 0.7964, 0.9624], ["O", 0.4355, 0.7928, 0.9], ["P", 0.9743, 0.8934, 0.6939], ["O", 0.612, 0.1131, 0.736], ["O", 0.9932, 0.1463, 0.9195], ["O", 0.421, 0.508, 0.8494], ["Al", 0.7676, 0.6356, 0.8219], ["O", 0.256, 0.2548, 0.8409], ["O", 0.5081, 0.8817, 0.6759], ["O", 0.6269, 0.7716, 0.6234], ["O", 0.7795, 0.0793, 0.7846], ["O", 0.8259, 0.5237, 0.8264], ["O", 0.5962, 0.7062, 0.7104], ["P", 0.9585, 0.9519, 0.8035], ["O", 0.3214, 0.7194, 0.7834], ["P", 0.6567, 0.1212, 0.8709], ["O", 0.7624, 0.6766, 0.9305], ["O", 0.8375, 0.808, 0.6768], ["O", 0.5888, 0.5564, 0.8082], ["P", 0.4006, 0.3001, 0.7088], ["O", 0.0775, 0.3724, 0.7116], ["Al", 0.992, 0.1734, 0.6448], ["P", 0.3436, 0.3562, 0.8648], ["P", 0.5322, 0.1969, 0.9523], ["O", 0.8085, 0.4051, 0.6585], ["O", 0.284, 0.1348, 0.629], ["O", 0.361, 0.661, 0.6248], ["P", 0.0418, 0.5137, 0.9296], ["O", 0.7238, 0.1062, 0.8978], ["O", 0.1662, 0.3081, 0.6262], ["P", 0.4918, 0.1128, 0.803], ["O", 0.5132, 0.7302, 0.8233], ["O", 0.1098, 0.9938, 0.8076], ["O", 0.6815, 0.0445, 0.8471], ["O", 0.215, 0.8434, 0.8928], ["Al", 0.0387, 0.6515, 0.6401], ["P", 0.8444, 0.0439, 0.7604], ["O", 0.6372, 0.3485, 0.7519], ["O", 0.5108, 0.6284, 0.9261], ["O", 0.8555, 0.2016, 0.6259], ["O", 0.1188, 0.2074, 0.6729], ["O", 0.3629, 0.7164, 0.9611], ["O", 0.8557, 0.6123, 0.6274], ["O", 0.9847, 0.739, 0.9697], ["O", 0.8883, 0.1806, 0.6759], ["O", 0.0895, 0.596, 0.7265], ["Al", 0.0051, 0.1891, 0.7037], ["O", 0.5024, 0.6474, 0.6653], ["O", 0.5824, 0.5315, 0.9652], ["O", 0.4931, 0.0542, 0.8765], ["O", 0.6121, 0.1351, 0.6641], ["P", 0.1622, 0.946, 0.8936], ["O", 0.6674, 0.3185, 0.9648], ["O", 0.3546, 0.9784, 0.6656], ["Al", 0.6667, 0.6752, 0.6798], ["O", 0.9111, 0.1553, 0.7386], ["P", 0.1699, 0.5219, 0.7185], ["P", 0.0137, 0.1523, 0.951], ["O", 0.5531, 0.2243, 0.9212], ["O", 0.3773, 0.0998, 0.8221], ["O", 0.0328, 0.8846, 0.9123], ["Al", 0.6444, 0.7225, 0.746], ["O", 0.2878, 0.2993, 0.7247], ["O", 0.3986, 0.1948, 0.9627], ["O", 0.1879, 0.558, 0.9197], ["O", 0.6297, 0.2426, 0.8083], ["O", 0.252, 0.5336, 0.7469], ["O", 0.4966, 0.9613, 0.6264], ["O", 0.037, 0.6604, 0.6746], ["O", 0.686, 0.6842, 0.8498], ["O", 0.4441, 0.1331, 0.7714], ["O", 0.1455, 0.8235, 0.6252], ["O", 0.7095, 0.6053, 0.7505], ["O", 0.1337, 0.9772, 0.8637], ["Al", 0.8217, 0.1179, 0.8209], ["O", 0.8069, 0.5078, 0.7157], ["Al", 0.9846, 0.643, 0.7079], ["O", 0.3943, 0.2928, 0.677], ["O", 0.6733, 0.5323, 0.6646], ["Al", 0.7822, 0.3543, 0.8306], ["Al", 0.2212, 0.0851, 0.835], ["O", 0.9721, 0.0251, 0.6265], ["P", 0.4928, 0.9881, 0.6581], ["O", 0.7032, 0.2734, 0.8644], ["Al", 0.3731, 0.674, 0.9263], ["Al", 0.8645, 0.1991, 0.9193], ["P", 0.6837, 0.4804, 0.7334], ["Al", 0.2601, 0.259, 0.6509], ["O", 0.2688, 0.3654, 0.8891], ["O", 0.4999, 0.9807, 0.8012], ["O", 0.9363, 0.374, 0.9158], ["O", 0.2802, 0.5972, 0.6957], ["P", 0.7399, 0.4783, 0.6441], ["O", 0.0295, 0.488, 0.9616], ["O", 0.9799, 0.7955, 0.7162], ["O", 0.4392, 0.1855, 0.7202], ["O", 0.8659, 0.794, 0.8022], ["O", 0.0486, 0.5233, 0.6225], ["O", 0.6356, 0.3779, 0.6226], ["P", 0.6312, 0.6591, 0.9453], ["Al", 0.4099, 0.8058, 0.8149], ["Al", 0.2139, 0.9707, 0.6479], ["O", 0.1406, 0.2851, 0.9619], ["O", 0.2795, 0.0857, 0.9052], ["Al", 0.7899, 0.2346, 0.6576], ["O", 0.5227, 0.0564, 0.9606], ["O", 0.8937, 0.2916, 0.8255], ["P", 0.5373, 0.1834, 0.7444], ["O", 0.8733, 0.1612, 0.9592], ["O", 0.4206, 0.783, 0.7336], ["O", 0.0044, 0.0211, 0.9635], ["O", 0.4601, 0.3174, 0.8709], ["O", 0.0978, 0.9456, 0.6739], ["Al", 0.4548, 0.7383, 0.6987], ["O", 0.7413, 0.8992, 0.7491], ["Al", 0.4491, 0.1844, 0.892], ["O", 0.9632, 0.0175, 0.7737], ["O", 0.4712, 0.5073, 0.6236], ["O", 0.9927, 0.6154, 0.9213], ["Al", 0.3602, 0.8484, 0.877]]}, "definitions": "The barrier for holes is the channel's valence edge less the insulator's, and that for electrons is the insulator's conduction edge less the channel's. By our own rule, the glass's valence edge passes over one filled level for every 20 anions, which in oxides usually puts it 0.2 to 0.7 eV under the highest, and with nitrogen can put it further. Its conduction edge passes over up to as many empty levels that are spread over fewer than ten atoms.", "run_times": ["r²SCAN and HSE06 on the channel's crystal (4 atoms): 11 s on 16 vCPUs (Intel Xeon).", "melt, quench and vibrations of the glass with PET-MAD, 6 runs (114 atoms): 1,860 to 2,666 s each on 4 vCPUs (AMD EPYC, Intel Xeon).", "r²SCAN relaxation of the glass in the DFT code, 6 runs (114 atoms): 264 to 468 s each on 16 vCPUs (AMD EPYC, Intel Xeon).", "levels of the glass in the DFT code, once with HSE06 and twice with dielectric-dependent PBE0, 6 runs (114 atoms): 201 to 422 s each on 16 vCPUs (AMD EPYC).", "melt and quench of the insulator on the channel with PET-MAD, 10 runs (297 atoms): 1,258 to 1,915 s each on 16 vCPUs (AMD EPYC).", "r²SCAN relaxation of the stack in the DFT code, 10 runs (387 atoms): 338 to 1,121 s each on 16 vCPUs (AMD EPYC, Intel Xeon)."]}